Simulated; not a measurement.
{"material": "amorphous Ge₂₀Sb₂₀Si₁₄Te₄₆", "nominal_atomic_percent": {"Ge": 20.0, "Sb": 20.0, "Si": 14.0, "Te": 46.0}, "how_its_cells_were_made": "A learned potential (a NEP) cooled 6 melts of about 100 atoms (starting temperature 1200 K) at 0.7 K/ps, under 0.3 GPa, and another, PET-MAD, annealed them. VASP, in r²SCAN+rVV10 without spin, then relaxed each glass's atoms and volume at 0 K. The melts were cooled under a load, which was chosen to bring six trial glasses near their measured densities. So fast a quench leaves more disorder than a real glass has, and the composition may really crystallise or unmix.", "cell": "Number 1 of 6. One cell's values scatter about the glass's.", "atoms_in_the_cell": {"Ge": 20, "Sb": 20, "Si": 14, "Te": 46}, "structure": {"method": "A learned potential's quench, last relaxed in r²SCAN+rVV10 by our DFT code.", "cubic_cell_side_angstrom": 14.629, "positions_angstrom": {"Ge": [[6.37, 13.05, 10.16], [6.79, 2.83, 1.97], [10.7, 5.46, 11.15], [12.38, 8.44, 9.11], [0.95, 2.9, 9.72], [6.44, 8.53, 9.11], [4.26, 1.71, 10.9], [12.84, 6.37, 10.41], [8.7, 12.41, 9.44], [2.96, 12.87, 11.63], [10.83, 11.56, 12.5], [9.04, 7.03, 5.95], [6.7, 14.41, 12.34], [4.17, 4.36, 1.55], [4.25, 11.71, 9.86], [12.53, 7.49, 6.82], [7.93, 14.41, 14.59], [13.99, 4.67, 9.0], [12.63, 14.46, 10.73], [12.86, 1.82, 12.48]], "Sb": [[11.0, 5.32, 6.47], [3.37, 5.57, 12.2], [6.86, 4.1, 13.28], [3.71, 9.3, 11.17], [11.01, 1.14, 4.96], [4.29, 9.76, 6.11], [9.62, 9.32, 4.72], [13.93, 11.08, 1.47], [6.2, 13.76, 1.93], [1.51, 9.55, 0.4], [1.54, 10.79, 12.4], [13.2, 8.48, 2.6], [9.8, 10.98, 7.11], [7.11, 14.12, 5.99], [5.55, 10.47, 13.81], [7.27, 11.09, 1.43], [12.72, 0.31, 0.19], [14.36, 6.55, 12.62], [12.46, 9.56, 5.14], [14.32, 10.28, 9.77]], "Si": [[13.11, 1.51, 6.58], [14.15, 14.05, 6.97], [10.05, 9.1, 8.95], [11.28, 7.5, 14.24], [14.54, 4.79, 4.88], [0.27, 2.53, 5.48], [7.41, 5.58, 4.92], [14.26, 13.65, 4.61], [1.56, 5.83, 3.56], [2.93, 12.47, 7.87], [0.21, 1.12, 3.6], [5.34, 6.57, 5.17], [8.49, 7.48, 8.25], [1.59, 14.38, 8.03]], "Te": [[1.41, 8.27, 4.0], [1.33, 0.08, 10.55], [0.35, 3.35, 12.39], [6.13, 1.93, 4.6], [3.7, 11.1, 1.27], [4.66, 7.01, 7.54], [4.01, 6.87, 0.57], [9.09, 1.97, 0.73], [0.27, 6.26, 6.97], [1.0, 11.79, 3.61], [7.01, 2.19, 11.14], [8.45, 13.37, 3.62], [6.8, 10.67, 7.41], [13.0, 2.24, 2.25], [8.91, 5.15, 9.24], [4.13, 3.18, 13.59], [12.18, 2.68, 8.62], [6.03, 6.13, 11.44], [2.27, 0.98, 2.17], [5.28, 0.29, 8.65], [8.66, 10.09, 10.88], [12.62, 5.46, 0.09], [2.41, 1.86, 6.77], [10.01, 13.92, 11.38], [0.83, 14.25, 0.15], [12.49, 12.8, 8.43], [9.64, 12.38, 0.32], [1.43, 7.88, 10.05], [11.84, 13.19, 4.09], [3.9, 12.63, 5.53], [10.57, 3.03, 12.09], [12.89, 9.06, 13.07], [10.38, 8.76, 1.57], [9.27, 6.87, 12.82], [6.58, 8.05, 0.24], [8.06, 5.15, 2.53], [3.65, 4.73, 4.56], [4.34, 14.14, 13.49], [7.59, 3.51, 6.36], [12.26, 5.28, 3.91], [9.43, 0.35, 7.3], [1.12, 10.7, 7.3], [3.4, 4.03, 9.68], [13.41, 12.66, 12.58], [5.42, 8.67, 3.77], [1.51, 4.98, 1.19]]}}, "density": {"method": "The volume that VASP's r²SCAN+rVV10 gave after the learned potential's quench.", "known_error": "It was about 4% under the measured density in 32 chalcogenide glasses and films.", "g_per_cm3": 5.38}, "thermal_conductivity": {"method": "Calculated by the harmonic theory of Allen and Feldman, in r²SCAN+rVV10 without spin, by our plane-wave PAW DFT code. That relaxed the cell's atoms again at its volume, to 0.003 eV/Å, and found its force constants by perturbation theory, at 300 eV and Γ. They were interpolated to 4×4×4 wavevectors. The long-ranged forces of the Born charges are left out in this cell, where the filled and empty levels at that k-point, which may be a defect's, lie within 0.5 eV, and the levels there are smeared by 0.05 eV. A mode's diffusivity sums its couplings to the others by the heat flux, and we gave that sum's delta function a Gaussian's standard deviation of 0.34 meV, which is four spacings of the lower half of the modes. The modes have Bose–Einstein statistics, and the structure is frozen at every temperature. Anharmonicity, the long free paths of sound waves, any electrons' heat and a film's interfaces are left out.", "known_error": "It usually reads low, and it failed its check on changes. For about 35 chalcogenide glasses and films at room temperature, it gave a median of about 0.75 of the measured value, and 0.6 to 1.15 for eight in ten. Most bulk selenides read about 0.7, as did Ge₂Sb₂Te₅, the best-measured film, while one laboratory's films and two Te-rich glasses mostly read high. It followed the changes among bulk Ge–Ga–Se glasses, but among like tellurides it did worse than assuming none. Other temperatures are unchecked, and many such glasses soften or crystallise below 600 K.", "at_300_k_w_per_m_k": 0.155, "along_x_y_and_z_at_300_k_w_per_m_k": [0.153, 0.159, 0.154], "by_temperature_w_per_m_k": {"100 K": 0.144, "150 K": 0.151, "200 K": 0.153, "250 K": 0.155, "300 K": 0.155, "400 K": 0.156, "500 K": 0.156, "600 K": 0.156}}, "run_times": ["r²SCAN+rVV10 relaxation, perturbation theory and Allen–Feldman sums in our DFT code (100 atoms): 1,100 s on 16 vCPUs (AMD EPYC)."]}